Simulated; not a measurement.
{"formula": "K2NpBr2Cl4", "space_group": "I4/mmm", "property": "orbital make-up of the electronic states", "method": {"name": "r²SCAN+U (U = 1 eV on Np), with Löwdin's projections of the states", "program": "dft", "known_error": "We haven't tested it with a U on an f shell, and without a U another choice of orbitals often changes a share by 10 to 60% of itself, and typically moves a centre by 0.1 eV, or by 0.3 for an early metal's d and 0.7 for a metal's p."}, "notes": ["The DFT code projects the states on free atoms' orbitals, made orthogonal by Löwdin's method, and our own script averages over energy, so counts and shares are approximate.", "A shell's centre is the mean energy of the middle 80% of its filled states, over all its element's atoms, and its marks are the means around their 10% and 90% points. Its count includes its share of the bonds, so a formally empty shell has one too.", "Energies are from the valence-band top, and states are counted down to −12 eV, or −17 for K 3p, Np 6d, Br 4p and Cl 3p. A shell may have gaps between its marks, so its centre is a mean and needn't be a level. Weight in a distant band can pull a mark far out, and the centre too.", "The U lowers the filled states of the shell that it acts on and raises the empty ones, so these figures depend on its size.", "In reality the 5f states of Np are much changed by spin–orbit coupling and by correlation, which are left out, so their figures are only a rough guide.", "The shares of the highest filled and the lowest empty state are means over any states that are degenerate with them. Those within 0.3 eV can differ, since a flatter band nearby can outweigh that state.", "The rest of the states lies in shells that aren't named, such as most elements' outer s, or in no orbital, as between the atoms. Most metals' empty p shells aren't projected on, so their neighbours' counts and shares take in part of that weight.", "The d shell of Np is wide enough to take in part of the neighbours' states, so its weight in the filled states can be too high.", "These states are calculated without spin–orbit coupling, which would split Br 4p.", "The remaining notes are on the crystal's structure and ground state.", "The ground state's moments on neptunium are the spins alone, without the orbital moments that spin–orbit coupling brings. The real moments on neptunium, and their order, may be quite different, or they may vanish.", "With spin–orbit coupling a gap in r²SCAN+U is usually too narrow, so it needn't be nearer the real one than the gap without.", "r²SCAN+U can choose the wrong magnetic order, or give one to a crystal that really has none."], "caution": "The crystal's structure or ground state is in some doubt; see the notes after the results.", "structure": {"cell": {"a": 7.325, "c": 10.893}, "sites": [["K", "4d", 0, 0.5, 0.25], ["Np", "2a", 0, 0, 0], ["Br", "4e", 0, 0, 0.2551], ["Cl", "8h", 0.2501, 0.2501, 0]], "relaxed_in": "r²SCAN+U (U = 1 eV on Np)", "starting_structure": "a calculated one from the Alexandria database"}, "values": {"filled_shells": {"K 3p": {"electrons_per_atom": 6.0, "centre_eV": -12.48, "lower_mark_eV": -12.5, "upper_mark_eV": -12.5}, "Np 6d": {"electrons_per_atom": 2.3, "centre_eV": null, "lower_mark_eV": null, "upper_mark_eV": -1.7}, "Np 5f": {"electrons_per_atom": 3.8, "centre_eV": -0.68, "lower_mark_eV": -1.8, "upper_mark_eV": 0.0}, "Br 4p": {"electrons_per_atom": 5.4, "centre_eV": -1.21, "lower_mark_eV": -2.3, "upper_mark_eV": -0.5}, "Cl 3p": {"electrons_per_atom": 5.4, "centre_eV": -1.71, "lower_mark_eV": -2.7, "upper_mark_eV": -0.7}}, "shares_within_0.3_eV_of_the_valence_band_top_percent": {"Np 5f": 61, "Cl 3p": 22, "Br 4p": 16, "the rest": 1}, "shares_within_0.3_eV_of_the_conduction_band_bottom_percent": {"Np 5f": 84, "Cl 3p": 10, "Br 4p": 4, "the rest": 2}, "shares_of_the_highest_filled_state_percent": {"Np 5f": 55, "Cl 3p": 23, "Br 4p": 21, "the rest": 1}, "shares_of_the_lowest_empty_state_percent": {"Np 5f": 86, "Cl 3p": 10, "Br 4p": 2, "the rest": 2}}, "ground_state": {"method": "r²SCAN+U", "program": "dft", "energy_above_hull_meV_per_atom": 36, "magnetic_order": "antiferromagnetic", "kind_of_order_is_decided_in_this_method": false}, "notes_on_the_results": {"notes": ["Part of Np 6d lies far down, among the s bands, which pull its lower mark down to −13.9 eV, and can pull its centre too, which comes out at −4.25 eV, so neither is given as a value.", "The highest energy at which K 3p holds most of the states is −12.39 eV, and the next band begins 9.15 eV above that.", "The remaining notes are on the crystal's structure and ground state.", "The magnetic order is undecided, since the lowest states are too close to rank with confidence. The spins lie 7.3 Å or more apart and hardly couple, so they would be paramagnetic at all but the lowest temperatures.", "The gap depends on the order: in r²SCAN+U and on the same k-points, another state, with a net moment of 3.0 μB per formula unit, has a gap that is 0.18 eV narrower.", "The electrons with a U may settle in several states, and this is the lowest that a search found in this cell."]}, "run_times": {"this_property": ["r²SCAN+U single point with density of states (18 atoms, 48 k-points, 320-point k-mesh for the density of states, spin-polarised): 68 s on 16 vCPUs (Intel Xeon)."]}}